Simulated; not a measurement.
{"formula": "YbRu2O6", "space_group": "P-31m", "property": "Mössbauer parameters", "of": {"nucleus": "99Ru"}, "method": {"name": "r²SCAN", "program": "dft", "known_error": "In our tests its isomer shifts missed 11 measured ones by 0.06 mm/s on average, of a range of 1.9."}, "notes": ["The parameters are for atoms at rest. Velocities are for the γ ray of 89.4 keV. The coupling is eQVzz, for the excited level's tabulated quadrupole moment Q of +231 mb (Stone, IAEA, INDC(NDS)-0833, 2021).", "The hyperfine field rests on the calculated magnetic order, leaves out its orbital and dipolar parts, which can be as large, and isn't given as a value. In our tests on two oxides, with parallel spins, it was 0.9 and 2.9 times the measured one.", "The isomer shift is against Ru metal, from the density at the nucleus by a straight line that is fitted to the measured shifts of 11 sites. Four of those are complex ions, which we calculated in salts of our own choice. We haven't compared this nucleus's calculated couplings with measured ones.", "Spin–orbit coupling is left out, which can move the gradients at and beside Yb. In our tests it moved some heavy elements' by next to nothing, and Bi's in Bi₂Se₃ by over half.", "The gradients are those of the magnetic state, whose order, uneven filling of the orbitals or slight distortion can give a site a gradient or an asymmetry that the structure's symmetry forbids.", "The gradient at Ru depends on how its open d shell is filled, which spin–orbit coupling, left out here, can change. In our tests on four salts of Fe with nearly degenerate d orbitals, the splittings were mostly 1.6 to 3 times too large.", "The remaining notes are on the crystal's structure and ground state.", "r²SCAN binds trivalent Yb too weakly, by about 0.6 eV for each Yb atom beyond its usual error, and divalent YbCl₂ by 0.4, in our tests against measurement. It also puts Yb's filled 4f levels too high, which narrows the gap of a compound of divalent Yb or closes it.", "Beside the open 4f shell of trivalent Ce, Eu or Yb, the gap in r²SCAN usually opens at the 4f levels, and was 4 to 8 times too narrow in our tests on five oxides.", "The magnetic orders were compared without spin–orbit coupling, which is strong on Ru, and can change which is lowest.", "r²SCAN can choose the wrong magnetic order, or give one to a crystal that really has none."], "caution": "The crystal's structure or ground state is in some doubt; see the notes after the results.", "values": {"sites": {"Ru": {"isomer_shift_mm_per_s": -0.09, "quadrupole_coupling_mm_per_s": -0.23, "Vzz_1e21_V_per_m2": -3.01, "asymmetry": 0.27, "Vzz_axis": "at 67° to its shortest bond (to O)", "contact_hyperfine_field_T": null}}}, "structure": {"cell": {"a": 5.081, "c": 4.868}, "sites": [["Yb", "1a", 0, 0, 0], ["Ru", "2d", "1/3", "2/3", 0.5], ["O", "6k", 0.3546, 0, 0.2777]], "relaxed_in": "r²SCAN", "starting_structure": "a guess, made by putting other elements into another crystal's structure, and relaxing or resizing it with learned potentials"}, "ground_state": {"method": "r²SCAN", "program": "dft", "energy_above_hull_meV_per_atom": 9, "magnetic_order": "antiferromagnetic", "kind_of_order_is_decided_in_this_method": false}, "notes_on_the_results": {"notes": ["At Ru the calculation gives a contact hyperfine field of size 38.5 T.", "By Löwdin's projections, Ru's d orbitals hold 6.06 electrons, and dxy + dx²−y² − (dxz + dyz)/2 − dz² is −0.08, with z along the axis of Vzz. These counts move charge from anions to cations, so they compare only between sites with like neighbours, and to about 0.03 electron. A positive imbalance makes Vzz more positive, but uneven p orbitals, which aren't counted, often outweigh it.", "The remaining notes are on the crystal's structure and ground state.", "The magnetic order is undecided, since the states that were compared may fill their orbitals differently.", "An earlier run with moments ended about 51 meV per atom below the ground state that is given, in a state of the electrons that the final runs didn't find again. So the crystal's energy is probably too high by about that, and the differences between its magnetic orders are in doubt.", "In its magnetic order, a distortion strains the crystal by up to 1.3% and shifts atoms by up to 0.07 Å, which is averaged out in the structure that is given."]}, "run_times": {"this_property": ["r²SCAN single point with electric field gradients (18 atoms, 224 k-points, spin-polarised): 2.5 min on 16 vCPUs (Intel Xeon).", "r²SCAN single point (18 atoms, 224 k-points, spin-polarised): 5.7 min on 16 vCPUs (Intel Xeon).", "Together these used 2.2 vCPU-hours."]}}